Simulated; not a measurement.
{"material": "amorphous Zr₀.₈Hf₀.₂O₂ on monolayer MoTe₂", "family": "amorphous insulators on monolayer channels", "design": {"channel": "MoTe2", "host": "Zr", "guest": "Hf", "share": 0.2, "nitrogen": 0}, "what": "one cell of amorphous Zr₀.₈Hf₀.₂O₂", "formula": "Hf7Zr28O70", "method": "Quenched from the melt with the learned potential PET-MAD, which also gave the vibrations, and relaxed with its cell in r²SCAN (our DFT code). The gap with vibrations is from one snapshot, so its difference from the gap at rest is noisy. A gap is at Γ. It passes over one filled level for every 20 anions, and up to as many empty ones that are spread over fewer than ten atoms. The optical permittivity is from r²SCAN in VASP.", "check_against_measurements": {"summary": "This method failed its check, against 20 barriers for holes by photoemission on MoS₂ and WS₂ of one or more layers. A change of insulator was 1.31 eV off (root mean square), where 0.5 was allowed and predicting no change gives 1.28. The values were 1.0 eV off, and the worst, one each of TiO₂ and ZnO, 2.5 eV. Three changes of channel on silica were 0.95 eV off, against 0.57. Six conduction edges by internal photoemission were from 0.4 eV too low to 1.4 eV too high. These figures are from before hydrogen was tethered to the anions in the melt. The channel's gap, which the barrier for electrons subtracts, is unchecked, as are the density, the permittivity and the bonds.", "properties": {}}, "caveats": ["By our own rule, a cell is partly crystallised if its cations' strongest Bragg peak is over half a perfect crystal's. Glassy ones have 0.15 to 0.4 of it, and some lie between.", "The hybrid's gaps of these glasses can miss those of real films by about 2 eV either way. Silica's is 9.9 eV against a measured 8.9 (Afanas'ev and Stesmans, 2000)."], "quench_ps": 14.1, "partly_crystallised": false, "density_g_cm3": 6.106, "optical_permittivity_zz": 4.471, "gap_ev": {"r2scan": 4.142, "hse06": 5.205, "dielectric_dependent_pbe0": 5.722, "dielectric_dependent_pbe0_with_vibrations": 5.58}, "cations": {"Hf": {"anions_around": 6.571, "median_bond_angstrom": 2.121}, "Zr": {"anions_around": 6.821, "median_bond_angstrom": 2.139}}, "largest_force_left_ev_angstrom": 0.039, "structure_from_learned_potential": {"lattice_angstrom": [[11.143, 0.0, 0.0], [0.0, 11.143, 0.0], [0.0, 0.0, 11.143]], "sites_fractional": [["O", 0.8216, 0.1848, 0.6283], ["Hf", 0.8849, 0.1241, 0.4754], ["Zr", 0.4344, 0.5747, 0.9788], ["O", 0.3033, 0.104, 0.5174], ["Zr", 0.3134, 0.7638, 0.5203], ["Zr", 0.9731, 0.1701, 0.7454], ["O", 0.1836, 0.9939, 0.9607], ["O", 0.7389, 0.5855, 0.2344], ["O", 0.4479, 0.0089, 0.3214], ["O", 0.1803, 0.6606, 0.3637], ["O", 0.447, 0.4104, 0.4806], ["O", 0.4435, 0.6699, 0.6624], ["O", 0.3179, 0.3196, 0.6568], ["Zr", 0.5426, 0.8481, 0.0284], ["O", 0.6707, 0.2657, 0.0889], ["Zr", 0.5314, 0.8128, 0.7266], ["Hf", 0.1456, 0.5828, 0.8679], ["Zr", 0.0803, 0.3668, 0.2873], ["Hf", 0.3561, 0.0532, 0.9545], ["Zr", 0.596, 0.6931, 0.301], ["O", 0.8348, 0.7261, 0.0407], ["O", 0.0753, 0.1968, 0.912], ["O", 0.7155, 0.3582, 0.2965], ["O", 0.8694, 0.2972, 0.83], ["O", 0.0974, 0.5497, 0.699], ["Zr", 0.6267, 0.4361, 0.1435], ["Zr", 0.3292, 0.2884, 0.1542], ["O", 0.1602, 0.9308, 0.1942], ["O", 0.1381, 0.4055, 0.4621], ["Zr", 0.7869, 0.8006, 0.5216], ["O", 0.5269, 0.0433, 0.0357], ["O", 0.4725, 0.9568, 0.8236], ["O", 0.4201, 0.9005, 0.5988], ["O", 0.1482, 0.4169, 0.9396], ["O", 0.7569, 0.4947, 0.7672], ["Zr", 0.9097, 0.8571, 0.877], ["O", 0.0421, 0.1318, 0.5598], ["Zr", 0.0927, 0.5827, 0.5116], ["Zr", 0.3617, 0.5246, 0.3625], ["O", 0.1208, 0.2633, 0.1352], ["O", 0.0752, 0.7593, 0.888], ["O", 0.365, 0.875, 0.0319], ["O", 0.1895, 0.2079, 0.349], ["Zr", 0.6772, 0.1181, 0.977], ["Zr", 0.0772, 0.0935, 0.0822], ["O", 0.532, 0.5159, 0.2893], ["O", 0.6873, 0.8489, 0.6583], ["O", 0.7093, 0.1385, 0.3828], ["O", 0.4673, 0.2667, 0.2712], ["Zr", 0.2448, 0.2998, 0.8285], ["O", 0.706, 0.6369, 0.4575], ["O", 0.5425, 0.1726, 0.5611], ["O", 0.9812, 0.926, 0.0348], ["O", 0.271, 0.6663, 0.9769], ["O", 0.9299, 0.6931, 0.5625], ["Zr", 0.9109, 0.5691, 0.7057], ["O", 0.9645, 0.5362, 0.3447], ["Zr", 0.9144, 0.6074, 0.1675], ["Zr", 0.9772, 0.3565, 0.9803], ["O", 0.9609, 0.5371, 0.8925], ["O", 0.2911, 0.1044, 0.1442], ["O", 0.5478, 0.4005, 0.7246], ["Zr", 0.7565, 0.5937, 0.9242], ["O", 0.2537, 0.433, 0.2476], ["O", 0.8991, 0.2006, 0.0599], ["O", 0.4344, 0.436, 0.0876], ["O", 0.6402, 0.1829, 0.8211], ["O", 0.3478, 0.2416, 0.9736], ["O", 0.1049, 0.2894, 0.7061], ["O", 0.5026, 0.6857, 0.1161], ["Hf", 0.1797, 0.8225, 0.0294], ["Zr", 0.7063, 0.3188, 0.7142], ["Zr", 0.8404, 0.9075, 0.1482], ["O", 0.6054, 0.5077, 0.9689], ["O", 0.8317, 0.7154, 0.7952], ["O", 0.6954, 0.3723, 0.5277], ["O", 0.9417, 0.049, 0.229], ["O", 0.8672, 0.9503, 0.4691], ["O", 0.4259, 0.7003, 0.376], ["O", 0.9297, 0.2644, 0.3512], ["O", 0.5686, 0.7253, 0.8918], ["O", 0.7475, 0.9391, 0.9674], ["O", 0.0825, 0.7121, 0.1452], ["Zr", 0.2748, 0.0441, 0.3251], ["Hf", 0.4117, 0.481, 0.6559], ["Hf", 0.57, 0.2866, 0.4253], ["Zr", 0.1875, 0.2467, 0.541], ["O", 0.6393, 0.848, 0.4121], ["O", 0.2915, 0.5661, 0.5299], ["O", 0.9037, 0.7855, 0.277], ["O", 0.8093, 0.473, 0.0543], ["O", 0.308, 0.1222, 0.7849], ["O", 0.0105, 0.4553, 0.1398], ["Zr", 0.0899, 0.8047, 0.3055], ["Hf", 0.6168, 0.9929, 0.3156], ["O", 0.2207, 0.8941, 0.4101], ["O", 0.9128, 0.4631, 0.5612], ["Zr", 0.808, 0.2083, 0.2171], ["O", 0.6451, 0.8484, 0.1889], ["Zr", 0.7965, 0.485, 0.4203], ["Zr", 0.4209, 0.0772, 0.6492], ["O", 0.7216, 0.0524, 0.1722], ["O", 0.3266, 0.4939, 0.8247], ["O", 0.1581, 0.7436, 0.5867], ["O", 0.9418, 0.9952, 0.7789]]}, "structure_after_r2scan": {"lattice_angstrom": [[10.966, 0.281, -0.234], [0.281, 10.917, -0.321], [-0.234, -0.321, 11.206]], "sites_fractional": [["O", 0.8349, 0.1815, 0.6008], ["Hf", 0.9079, 0.1187, 0.4455], ["Zr", 0.408, 0.5507, 0.0016], ["O", 0.3404, 0.117, 0.5081], ["Zr", 0.3186, 0.7861, 0.544], ["Zr", 0.9825, 0.1661, 0.7275], ["O", 0.1659, 0.9903, 0.9689], ["O", 0.7253, 0.5912, 0.2336], ["O", 0.4392, 0.9314, 0.2847], ["O", 0.145, 0.6843, 0.3744], ["O", 0.4328, 0.3978, 0.4822], ["O", 0.466, 0.6783, 0.6663], ["O", 0.3392, 0.3004, 0.6729], ["Zr", 0.5271, 0.831, 0.0282], ["O", 0.6664, 0.2595, 0.0728], ["Zr", 0.566, 0.8185, 0.7341], ["Hf", 0.1376, 0.5778, 0.873], ["Zr", 0.0802, 0.3755, 0.2885], ["Hf", 0.341, 0.0358, 0.9605], ["Zr", 0.5808, 0.719, 0.3053], ["O", 0.8232, 0.7209, 0.0409], ["O", 0.0839, 0.203, 0.8934], ["O", 0.7133, 0.3556, 0.2893], ["O", 0.8582, 0.2722, 0.8233], ["O", 0.0946, 0.5588, 0.6997], ["Zr", 0.6314, 0.4436, 0.1403], ["Zr", 0.3277, 0.2718, 0.1629], ["O", 0.1595, 0.9353, 0.2096], ["O", 0.1442, 0.4183, 0.4643], ["Zr", 0.7943, 0.8238, 0.4993], ["O", 0.5124, 0.0303, 0.0729], ["O", 0.5018, 0.9519, 0.8672], ["O", 0.4376, 0.9203, 0.6306], ["O", 0.1641, 0.4137, 0.946], ["O", 0.7588, 0.4832, 0.7612], ["Zr", 0.9041, 0.8692, 0.8583], ["O", 0.0639, 0.1367, 0.5389], ["Zr", 0.091, 0.6043, 0.5208], ["Zr", 0.3657, 0.5315, 0.372], ["O", 0.1331, 0.2684, 0.1283], ["O", 0.0656, 0.7556, 0.8923], ["O", 0.3458, 0.8523, 0.0127], ["O", 0.1975, 0.21, 0.341], ["Zr", 0.6374, 0.0979, 0.9604], ["Zr", 0.0799, 0.0884, 0.1059], ["O", 0.5353, 0.5136, 0.3077], ["O", 0.7047, 0.8722, 0.6465], ["O", 0.7169, 0.1354, 0.3633], ["O", 0.4732, 0.1904, 0.2854], ["Zr", 0.2433, 0.2829, 0.831], ["O", 0.6983, 0.6634, 0.4538], ["O", 0.5761, 0.1896, 0.5681], ["O", 0.9692, 0.9346, 0.0295], ["O", 0.2422, 0.6459, 0.0194], ["O", 0.926, 0.7022, 0.5686], ["Zr", 0.9033, 0.568, 0.7018], ["O", 0.95, 0.5284, 0.3412], ["Zr", 0.9054, 0.6089, 0.1756], ["Zr", 0.9879, 0.3535, 0.9812], ["O", 0.961, 0.5229, 0.8856], ["O", 0.286, 0.0904, 0.144], ["O", 0.5524, 0.4082, 0.7223], ["Zr", 0.7433, 0.5867, 0.9173], ["O", 0.2612, 0.4304, 0.2563], ["O", 0.9221, 0.2071, 0.0717], ["O", 0.4392, 0.4146, 0.1065], ["O", 0.6006, 0.1684, 0.7984], ["O", 0.3512, 0.227, 0.9834], ["O", 0.1113, 0.296, 0.6959], ["O", 0.4895, 0.6753, 0.1237], ["Hf", 0.1582, 0.8186, 0.0441], ["Zr", 0.703, 0.2999, 0.7013], ["Zr", 0.8393, 0.886, 0.1432], ["O", 0.5889, 0.5067, 0.9697], ["O", 0.8156, 0.7136, 0.7967], ["O", 0.6937, 0.3872, 0.524], ["O", 0.9435, 0.0365, 0.248], ["O", 0.9324, 0.9371, 0.4616], ["O", 0.419, 0.7121, 0.3911], ["O", 0.939, 0.2647, 0.3355], ["O", 0.5899, 0.7214, 0.8922], ["O", 0.7459, 0.9483, 0.9306], ["O", 0.0398, 0.7464, 0.1599], ["Zr", 0.2949, 0.0346, 0.3302], ["Hf", 0.4109, 0.4909, 0.6636], ["Hf", 0.579, 0.2854, 0.4251], ["Zr", 0.2018, 0.255, 0.5339], ["O", 0.6506, 0.889, 0.3901], ["O", 0.2955, 0.585, 0.5357], ["O", 0.8727, 0.7848, 0.2934], ["O", 0.8089, 0.4697, 0.0523], ["O", 0.3118, 0.1017, 0.7894], ["O", 0.0257, 0.4692, 0.1359], ["Zr", 0.0636, 0.8437, 0.333], ["Hf", 0.5913, 0.0177, 0.2663], ["O", 0.2208, 0.9116, 0.429], ["O", 0.9089, 0.4685, 0.5513], ["Zr", 0.8054, 0.2047, 0.2031], ["O", 0.6461, 0.8442, 0.1729], ["Zr", 0.7829, 0.4958, 0.4155], ["Zr", 0.4464, 0.1103, 0.6623], ["O", 0.7284, 0.0465, 0.1437], ["O", 0.3262, 0.5115, 0.8266], ["O", 0.1667, 0.765, 0.6104], ["O", 0.956, 0.9907, 0.7572]]}, "run_times": ["r²SCAN and HSE06 on the channel in our DFT code, 2 runs (3 to 12 atoms): 17 to 235 s each on 16 vCPUs (AMD EPYC, Intel Xeon).", "melt, quench and vibrations of the glass with PET-MAD, 6 runs (105 atoms): 776 to 2,480 s each on 4 vCPUs (AMD EPYC, Intel Xeon).", "r²SCAN relaxation of the glass in our DFT code, 6 runs (105 atoms): 126 to 591 s each on 16 vCPUs (AMD EPYC, Intel Xeon).", "levels of the glass in our DFT code, once with HSE06 and twice with dielectric-dependent PBE0, 6 runs (105 atoms): 230 to 538 s each on 16 vCPUs (AMD EPYC, Intel Xeon).", "melt and quench of the film with PET-MAD, 16 runs (147 atoms): 1,835 to 2,828 s each on 4 vCPUs (AMD EPYC).", "relaxation of the sheet on the film with PET-MAD and D3, 16 runs (183 atoms): 427 to 853 s each on 4 vCPUs (AMD EPYC).", "r²SCAN+rVV10 relaxation of the stack in our DFT code, 16 runs (183 atoms): 110 to 487 s each on 16 vCPUs (AMD EPYC, Intel Xeon)."]}